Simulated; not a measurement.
{"formula": "Sn5O6", "space_group": "P2_1/c", "property": "core-level shift in X-ray photoemission", "of": {"line": "Sn 3d", "reference": "white tin, in space group 141"}, "method": {"name": "r²SCAN without spin–orbit coupling, with a core electron taken out of one atom in a supercell of 88 atoms, and the valence electrons relaxed (ΔSCF). Our own script subtracts the reference crystal's result", "program": "VASP 6.6.1, with our DFT code and pydefect 0.10.1 for a charged supercell's images", "known_error": "In our tests on 16 lines of oxides with a gap, 11 shifts were 0.4 to 1.5 eV above the measured ones, by 1.1 on average, and the others, which were Ti's and those of the narrow-gap Bi₂O₂Se, were up to 0.8 below them."}, "notes": ["The hole leaves the supercell charged. The screening part includes a correction of +0.29 eV for its periodic images, with the electrons' permittivity of 5.6 to 6.3 that our DFT code gives in r²SCAN.", "Counted from the valence band's top, as the known error's measurements of such crystals are too, a shift tells as much of that top as of the atom's charge. Counted from the Fermi level, as most spectra are, the line would lie higher by up to that top's real distance from the conduction band. The top is r²SCAN's, whose error differs between kinds of state, so a small shift between two crystals with unlike tops may be the functional's.", "The sites of Sn are numbered as the structure lists them, and a value without a site is the mean over its atoms.", "A positive shift is a higher binding energy than the reference's. The initial-state part is from the level's depth in the ground state, and the screening part is positive where the hole is screened less well than in the reference. Satellites, vibrations and surfaces are left out.", "The level's depth is from the crystal's own cell, and the screening part from two runs of the supercell with the same settings, with the hole and without. There the hole's atom is a species of its own, and the others may have softer PAW files.", "The reference was calculated at its measured structure.", "The remaining notes are on the crystal's structure and ground state.", "The gap in r²SCAN+rVV10 is typically 20 to 30% too narrow, by our tests."], "structure": {"cell": {"a": 13.536, "b": 4.845, "c": 5.771, "beta": 91.93}, "sites": [["Sn", "2a", 0, 0, 0], ["Sn", "4e", 0.1954, 0.0015, 0.345], ["Sn", "4e", 0.4009, -0.0014, 0.8217], ["O", "4e", 0.0578, 0.1981, 0.2908], ["O", "4e", 0.1386, 0.6808, 0.5363], ["O", "4e", 0.4573, 0.1853, 0.1266]], "relaxed_in": "r²SCAN+rVV10", "starting_structure": "a calculated one from the Materials Project"}, "values": {"binding_energy_from_the_valence_band_top_eV": 485.42, "binding_energy_shift_eV": 0.52, "initial_state_part_eV": -0.94, "screening_part_eV": 1.46, "binding_energy_from_the_valence_band_top_by_site_eV": {"Sn1": 485.69, "Sn2": 485.37, "Sn3": 485.32}, "binding_energy_shift_by_site_eV": {"Sn1": 0.8, "Sn2": 0.47, "Sn3": 0.42}, "initial_state_part_by_site_eV": {"Sn1": -0.75, "Sn2": -0.98, "Sn3": -0.99}, "screening_part_by_site_eV": {"Sn1": 1.55, "Sn2": 1.45, "Sn3": 1.42}, "counted_from": "the valence band's top", "reference_counted_from": "the Fermi level"}, "ground_state": {"method": "r²SCAN+rVV10", "program": "our DFT code", "energy_above_hull_meV_per_atom": 38, "magnetic_order": "none"}, "run_times": {"this_property": ["Our DFT code, r²SCAN DFPT permittivity and Born charges with their ground state (22 atoms, 50 k-points, further k-points of its own for the field's response): 63 s on 16 vCPUs (AMD EPYC).", "pydefect, image-charge correction: 2 s on 4 vCPUs (AMD EPYC).", "Its runs, timed or not, include those on its reference."]}}